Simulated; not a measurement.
{"formula": "In2(CN2)3", "space_group": "R-3c", "property": "point defect", "of": {"defect": "N on In's site"}, "method": {"name": "HSE06 supercell at one k-point, with the atoms held where r²SCAN left them after a search in PBEsol, and corrected for its size", "program": "VASP 6.6.1, with our DFT code for the band gap and the permittivities, and pydefect 0.10.1 for the correction"}, "notes": ["Charges from +2 to −2 were calculated, in a supercell of 66 atoms whose images lie 10.3 Å apart. There, at one mean-value k-point, away from Γ, VASP relaxed 19 defect structures with PBEsol, and then, with r²SCAN, the best at each charge that the defect held. A relaxation stops, often at its first step in the second functional, once it is predicted to gain under 4 meV more in the first or 8 meV in the second, and that gain is counted. One that runs out of steps may have up to 50 meV left. The size correction (after Kumagai and Oba) uses a static permittivity of 6.3 to 14.2 by axis.", "The remaining notes are on the crystal's structure and ground state.", "The gap in r²SCAN is typically 20 to 30% too narrow, by our tests."], "caution": "Some of these results are doubtful; see the notes after them.", "values": {"host_band_gap_eV": 3.37, "stable_charges": [2, 0, -1, -2], "transition_levels": [{"charges": "+2/0", "above_valence_band_eV": 0.35, "below_conduction_band_eV": 3.01}, {"charges": "0/-1", "above_valence_band_eV": 2.0, "below_conduction_band_eV": 1.37}, {"charges": "-1/-2", "above_valence_band_eV": 2.97, "below_conduction_band_eV": 0.4}]}, "structure": {"cell": {"a": 6.094, "c": 28.914}, "sites": [["In", "12c", 0, 0, 0.1638], ["C", "18e", 0.303, 0, 0.25], ["N", "36f", 0.0047, 0.3987, 0.9574]], "relaxed_in": "r²SCAN", "starting_structure": "a calculated one from the Alexandria database"}, "ground_state": {"method": "r²SCAN", "program": "our DFT code", "energy_above_hull_meV_per_atom": 0, "magnetic_order": "none"}, "notes_on_the_results": {"notes": ["VASP then ran HSE06 on five of the defect's structures and on the perfect cell, with the atoms held. Those are the states that were stable in r²SCAN or might become so, and the hybrid hasn't tested any other charge. The valence-band top is the perfect cell's highest level, moved by r²SCAN's step from its k-point to the true top, and the gap of 3.4 eV is HSE06's by our DFT code.", "As the Fermi level rises through the gap, the defect's charge goes from +2 to 0, then −1, then −2. (+2/0) lies 0.35 eV above the valence-band top and 3.01 eV below the conduction-band bottom. It takes more than one electron at once (negative U), and there the charge +1 lies 0.15 eV higher. (0/−1) lies 2.00 eV above the valence-band top and 1.37 eV below the conduction-band bottom. (−1/−2) lies 2.97 eV above the valence-band top and 0.40 eV below the conduction-band bottom.", "Counting from the valence-band top, the study from r²SCAN's energies, in the same gap, has (+2/0) at 0.27 eV; (0/−1) at 1.88 eV; (−1/−2) at 2.84 eV.", "At a charge of +2, it has 3 N at 1.31 to 1.35 Å, where In had 6 N at 2.21 to 2.27 Å (of which 3 N are now 3.30 to 3.40 Å away), and lies 1.4 Å off the site, and 2 N atoms have moved 0.9 Å off their sites. At a charge of 0, it has 2 N at 1.30 Å, where In had 6 N at 2.21 to 2.27 Å (of which 4 N are now 2.82 to 4.28 Å away), and lies 1.9 Å off the site, and one N atom has moved 1.3 Å off its site. At a charge of −1, with one unpaired electron and 58% of the atoms' spin on one N, it has 2 N at 1.33 to 1.38 Å, where In had 6 N at 2.21 to 2.27 Å (of which 4 N are now 2.86 to 4.44 Å away), and lies 2.0 Å off the site, and 2 N atoms have moved 0.9 to 1.2 Å off their sites. At a charge of −2, it has 2 N at 1.37 to 1.45 Å, where In had 6 N at 2.21 to 2.27 Å (of which 4 N are now 3.05 to 4.72 Å away), and lies 2.3 Å off the site, and 2 N atoms have moved 0.9 Å off their sites.", "At a charge of +2, HSE06 leaves a force of 1.2 eV/Å, net of any in the perfect cell, on an atom, so that state might gain up to some tenths of an eV by relaxing.", "At a charge of −1 and −2 it has moved so far that it is really an interstitial beside a vacancy. Only the nearest neighbours are listed, so longer bonds may be left out.", "In the study in r²SCAN, the last hole at a charge of +2 is bound hardly more deeply, if at all, than one that traps itself in the perfect crystal, which gains 0.27 eV with its self-interaction avoided. So it may belong or pass to the host, and that charge may not be stable. HSE06 often makes so wide a gap too narrow, by a few tenths of an eV or, in the widest, by over 2 eV, so levels may lie further from one edge or both than is given, and one just inside the true gap may be missed."], "on_the_method": {"known_error": "This sort of defect wasn't checked systematically, but donors' levels deeper than 0.1 eV were 0.3 eV from measured ones on average, and anion vacancies' 0.5 eV."}}, "run_times": {"this_property": ["Our DFT code, r²SCAN single point (22 atoms, 32 k-points): 6 s on 4 vCPUs (Intel Xeon Platinum 8375C).", "Our DFT code, HSE06 single point with band energies (22 atoms, 32 k-points, bands at 1 k-point): 28 s on 16 vCPUs (AMD EPYC).", "Our DFT code, r²SCAN single point with band energies (22 atoms, 64 k-points, bands at 4 k-points): 2 s on one H100 GPU.", "Our DFT code, r²SCAN DFPT Γ-point phonons, permittivity and Born charges with their ground state (22 atoms, 49 k-points, further k-points of its own for the field's response): 2.1 min on 4 vCPUs (AMD EPYC).", "pydefect, finite-size charge corrections, 24 runs: 2 to 3 s each on 4 vCPUs, summing to 54 s.", "Its runs, timed or not, include those on the perfect crystal, and the semilocal search for the defect's structures."]}}